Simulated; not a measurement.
{"formula": "CaZnGe2O6", "space_group": "C2/c", "property": "lattice thermal conductivity", "of": {"temperature_K": 300}, "method": {"name": "the phonons' Boltzmann equation with three-phonon, four-phonon and isotope scattering, and wave-like tunnelling between branches, on forces from r²SCAN", "program": "The DFT code, phono3py 4.13 and FourPhonon 1.3, with our own scripts for the force constants", "known_error": "In our test of r²SCAN near 300 K on 44 crystals that are bonded in three dimensions, it lay typically 13% above single crystals' measured values and 50% above polycrystals', and one in ten was off by a factor of 2."}, "notes": ["The crystal is taken as perfectly ordered, and any mixing of its elements on one kind of site, as in a solid solution, would usually lower the conductivity, and greatly if their masses differ widely.", "The conductivity is a mean over directions, for the perfect lattice as it is at 0 K, whether or not that survives to this temperature.", "The force constants were fitted to the forces in 70 randomly displaced supercells, with Born charges found by perturbation theory with r²SCAN.", "The strongest bonds set the cubic forces' share, which says little of a loosely held atom.", "The carriers' medians are weighted by the heat that each mode carries, and that of the free path needn't be the product of the other two. These medians follow whichever modes still carry the heat, so more scattering can raise them.", "Branches are counted from the lowest at each wavevector.", "The phonons' mesh has 350 wavevectors, and a listed mode's share of the heat is that of all its equivalent wavevectors together. The modes nearest Γ also stand for the longer waves that the mesh misses, so their shares, and those of the lowest frequencies, depend on the mesh.", "Tunnelling between branches is in the conductivity, and is left out of the shares of the heat and of the medians.", "An element's sites are numbered in the order in which the structure lists them.", "Wavevectors q are in the reciprocal axes of the conventional cell.", "The remaining notes are on the crystal's structure and ground state.", "A crystal with this formula and space group has been made, but this one began from another, predicted structure, and needn't have the same arrangement of atoms.", "The gap in r²SCAN is typically 20 to 30% too narrow, by our tests."], "values": {"conductivity_W_per_m_K": 6.0, "conductivity_by_axis_W_per_m_K": {"a": 5.0, "b": 5.6, "c": 7.1}, "principal_conductivities_W_per_m_K": [5.0, 5.6, 7.5], "isotopically_pure_conductivity_W_per_m_K": 6.1, "conductivity_in_100_nm_grains_W_per_m_K": 4.0, "conductivity_by_axis_within_one_100_nm_grain_W_per_m_K": {"a": 3.4, "b": 3.3, "c": 5.1}, "frequency_below_which_heat_is_carried_in_100_nm_grains_cm-1": {"50%": 73, "90%": 202}, "percent_of_heat_by_the_lowest_three_branches_in_100_nm_grains": 59, "lattice_thermal_diffusivity_mm2_per_s": 2.6, "isochoric_heat_capacity_MJ_per_m3_K": 2.31, "heat_carriers": {"median_free_path_nm": 47, "median_speed_km_per_s": 3.0, "median_lifetime_ps": 15, "percent_of_heat_capacity_that_carries_half_the_heat": 0.74}, "frequency_below_which_heat_is_carried_cm-1": {"50%": 57, "90%": 172}, "percent_of_heat_by_frequency_cm-1": {"0 to 25": 12, "25 to 50": 31, "50 to 75": 25, "75 to 100": 9, "100 to 125": 5, "125 to 150": 5, "150 to 175": 3, "175 to 200": 3, "200 to 225": 2, "over 225": 5}, "percent_of_heat_by_branch": {"1": 25, "2": 29, "3": 19, "4": 3, "5": 2, "6": 1, "7 to 60": 20}, "modes_that_carry_the_most_heat": [{"branch": 2, "at": "q = (0, 1/5, 0)", "equivalent_wavevectors": 2, "frequency_cm-1": 24, "speed_km_per_s": 3.5, "lifetime_ps": 130, "percent_of_heat": 4.3}, {"branch": 3, "at": "q = (0, 1/5, 0)", "equivalent_wavevectors": 2, "frequency_cm-1": 34, "speed_km_per_s": 4.9, "lifetime_ps": 53, "percent_of_heat": 3.2}, {"branch": 3, "at": "q = (0, 0, 1/7)", "equivalent_wavevectors": 2, "frequency_cm-1": 62, "speed_km_per_s": 6.6, "lifetime_ps": 22, "percent_of_heat": 3.1}, {"branch": 2, "at": "q = (1/5, 0, 0)", "equivalent_wavevectors": 2, "frequency_cm-1": 25, "speed_km_per_s": 3.4, "lifetime_ps": 86, "percent_of_heat": 2.7}, {"branch": 3, "at": "q = (1/5, 1/5, 0)", "equivalent_wavevectors": 4, "frequency_cm-1": 54, "speed_km_per_s": 4.8, "lifetime_ps": 20, "percent_of_heat": 2.1}, {"branch": 3, "at": "q = (1/5, 0, 0)", "equivalent_wavevectors": 2, "frequency_cm-1": 37, "speed_km_per_s": 5.3, "lifetime_ps": 28, "percent_of_heat": 2.0}, {"branch": 1, "at": "q = (0, 1/5, 1/7)", "equivalent_wavevectors": 4, "frequency_cm-1": 33, "speed_km_per_s": 3.1, "lifetime_ps": 40, "percent_of_heat": 2.0}, {"branch": 1, "at": "q = (1/5, 0, 0)", "equivalent_wavevectors": 2, "frequency_cm-1": 24, "speed_km_per_s": 3.4, "lifetime_ps": 64, "percent_of_heat": 2.0}], "heat_capacity_weighted_anharmonic_linewidth_percent_of_frequency": 2.0, "cubic_forces_at_classical_thermal_displacements_percent_of_harmonic": 16, "four_phonon_percent_of_heat_carrying_phonons_scattering": 8, "tunnelling_percent_of_conductivity": 8}, "structure": {"cell": {"a": 10.105, "b": 9.946, "c": 5.667, "beta": 110.44}, "sites": [["Ca", "4e", 0, 0.1075, 0.25], ["Zn", "4e", 0, 0.7719, 0.25], ["Ge", "8f", 0.1907, 0.4185, 0.2034], ["O", "8f", 0.1127, 0.2657, 0.0893], ["O", "8f", 0.1245, 0.0842, 0.6749], ["O", "8f", 0.1369, 0.459, 0.4619]], "relaxed_in": "r²SCAN", "starting_structure": "a calculated one from the Alexandria database"}, "ground_state": {"method": "r²SCAN", "program": "dft", "energy_above_hull_meV_per_atom": 35, "magnetic_order": "none"}, "notes_on_the_results": {"notes": ["The direction of the lowest principal value lies 3° from a.", "The conductivity would be 9% higher without four-phonon scattering, and 1% lower in the relaxation-time approximation.", "Our own correction for the longest sound waves, which phono3py's mesh samples poorly, gives 15% of the conductivity.", "The grains' walls are taken to scatter every phonon. The conductivity in grains includes 0.47 W/(m K) of tunnelling, which was calculated again with the walls' scattering added to the modes' widths. The values by axis within one grain include tunnelling.", "Tunnelling isn't calculated again for the mean values without four-phonon scattering and with one isotope of each element, but is held at 0.46 W/(m K).", "By the fitted force constants, the lowest optical mode at Γ is 69 cm⁻¹, with 42% of its kinetic energy on Ge, 26% on Ca and 25% on O (10% on O2); and the lowest mode of the waves that double the cell, at q = (1/2, 1/2, 0), is 46 cm⁻¹, with 39% of its kinetic energy on Ge, 22% on Zn, 22% on O (11% on O2) and 16% on Ca. A mode can be low because its atoms are heavy, so these shares needn't show which atom is held most loosely.", "A separate calculation of its harmonic spectrum, by frozen waves, found no imaginary mode at its own wavevectors.", "The remaining notes are on the crystal's structure and ground state.", "Another structure of this formula, a measured one (COD 2014615) in space group C2/c too but with its atoms arranged differently, lies 25 meV per atom below the crystal."]}, "run_times": {"this_property": ["Drawing of randomly displaced supercells: 2 s on 4 vCPUs (AMD EPYC).", "r²SCAN single point, 70 runs: from 5 s (80 atoms, 4 k-points) to 33 s (100 atoms, 2×2×2 k-mesh) on 16 vCPUs, summing to 18 min.", "r²SCAN single point, 4 runs (60 atoms, 4 k-points): 21 to 25 s each on 4 vCPUs (Intel Xeon), summing to 94 s.", "r²SCAN DFPT permittivity and Born charges with their ground state (20 atoms, 36 k-points, further k-points of its own for the field's response): 29 s on 16 vCPUs (Intel Xeon).", "phono3py and FourPhonon, phonon Boltzmann transport with three-phonon scattering and randomly sampled four-phonon processes, after a fit of force constants to given forces (20 atoms, 350 three-phonon q-points): 5.0 min on 16 vCPUs (AMD EPYC).", "Together these used 6.2 vCPU-hours."]}}